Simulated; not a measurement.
{"formula": "MgIr8", "space_group": "I4/mmm", "property": "Bader charges", "method": {"name": "r²SCAN, with Bader's analysis of the density", "program": "our DFT code", "known_error": "In our tests on over 100 crystals, our DFT code's and VASP's mean charges of an element differed by 0.01 e in the median, and by about 0.3 e at most, in perchlorates, where our DFT code's match a calculation with all the electrons."}, "notes": ["Sites are numbered by element in the order of the structure's list, and are given only where an element's atoms differ by 0.05 e or more.", "A Bader charge is not an oxidation state: in a salt it's usually smaller, and in an alloy it also counts how the atoms share the space.", "Our own script averages the atoms' charges, and gives any maximum of the density on a bond between two like atoms of a non-metal or metalloid to those atoms.", "Electrons between the atoms, as in an electride, count as an atom's unless the density has a maximum there.", "The values leave out spin–orbit coupling."], "values": {"mean_charges_e": {"Mg": 1.64, "Ir": -0.21}, "charges_of_unlike_sites_e": {"Ir1": -0.25, "Ir2": -0.17}, "mean_basin_volumes_Å3": {"Mg": 4.7, "Ir": 15.6}}, "structure": {"cell": {"a": 8.186, "c": 3.861}, "sites": [["Mg", "2a", 0, 0, 0], ["Ir", "8h", 0.3277, 0.3277, 0], ["Ir", "8i", 0.3319, 0, 0]], "relaxed_in": "r²SCAN", "starting_structure": "a calculated one from the Open Quantum Materials Database"}, "ground_state": {"method": "r²SCAN", "program": "our DFT code", "energy_above_hull_meV_per_atom": 98, "magnetic_order": "none"}, "run_times": {"this_property": ["Our DFT code, r²SCAN single point with Bader charges (9 atoms, 648 k-points): 42 s on 4 vCPUs (Intel Xeon)."]}}